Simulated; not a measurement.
{"material": "amorphous SiO₂/largely crystalline HfO₂ with an oxide layer of 50% Ba and 50% Rb", "family": "dipole layers between amorphous silica and largely crystalline hafnia", "design": {"dopant": "Ba", "codopant": "Rb", "share": 50}, "added_cations_1e14_per_cm2": {"Ba": 3.63, "Rb": 3.63}, "method": "Learned potentials made this structure. NEP89 quenched the two films, and PET-MAD relaxed them, and then, with every mass set to 25 u, melted the middle of the stack at 5000 K, held it at 3200 K for 4.5 ps, cooled it to 1400 K in 9 ps and then to 100 K, and relaxed it. r²SCAN at 500 eV (PAW, Γ point, dipole correction) then relaxed it for up to 12 steps, towards 0.12 eV/Å. Atoms tagged 0 stayed where the potentials put them, and those tagged 2 moved as one body. The undoped stacks' and crystalline oxides' values were calculated beforehand in the DFT code, with the same PAW files. A threshold shift is the vacuum step of a blank, which is the same stack with a layer of HfO₂, less this stack's.", "check_against_measurements": "This method missed its check: for six elements, differences between mean shifts were 0.32 V off, where 0.25 was allowed and predicting no change gives 0.44. That supports a large change's direction, and not its size. The other quantities are unchecked. No measured shift was compared for Ba. No measured shift was compared for Rb.", "limits": "There is no silicon channel, gate metal or fixed charge, and the layer was put at the interface by hand. The potentials have no explicit long-range electrostatics. PET-MAD's energies favour large dipoles more than r²SCAN's do, so it probably exaggerates differences between layers. The slab's free faces can set its gap. The melt's height is fixed by an assumed volume for each oxide, which the added thickness mostly repeats.", "note": "This is one small glass. Its step scatters from glass to glass by 0.6 to 1.2 V, depending on the layer, so only the mean of many is a prediction. A state's shares are as the DFT code divides it among the atoms, and another division would give other shares.", "zero_of_the_shifts": "The blank only adds HfO₂ to HfO₂, which should shift nothing, yet its vacuum step lies 0.26 ± 0.05 V from that of the stack with no layer, for an unknown cause. So the zero of these shifts is unsure by about that much, and those from the blank were mostly more negative than the measured ones.", "threshold_shift_of_all_cells_V": {"mean": -1.64, "standard_error": 0.106, "cells": 126, "mean_from_the_stack_with_no_layer": -1.378}, "r2SCAN": {"vacuum_step_hafnia_less_silica_eV": 1.219, "slab_gap_eV": 2.945, "highest_filled_state_shares": {"Si": 0.0, "O": 0.95, "Hf": 0.03, "Ba": 0.01, "Rb": 0.0}, "lowest_empty_state_shares": {"Si": 0.26, "O": 0.72, "Hf": 0.0, "Ba": 0.01, "Rb": 0.01}, "threshold_shift_V": -2.181, "largest_force_left_eV_per_angstrom": 0.553, "dopants": {"Ba": {"effective_coordination_number": 4.9, "oxygen_bond_angstrom": 2.659, "share_of_its_oxygens_on_Si": 0.3, "share_of_its_oxygens_on_Hf": 0.7}, "Rb": {"effective_coordination_number": 6.21, "oxygen_bond_angstrom": 2.892, "share_of_its_oxygens_on_Si": 0.65, "share_of_its_oxygens_on_Hf": 0.43}}, "Si_O_Si_bridges": 45, "oxygens_on_one_Si": 6, "O_O_bonds": 0}, "structure_from_the_learned_potentials": {"cell_angstrom": [10.5, 10.5, 29.0], "elements": "Si O Si O O Si Si O Si O O O O Si O Si O O O O Si O Si O O Si Si Si O O O O Si O O Si O O O Si O O O Si O Si O O O O O O O Si Si O O O O O O O Si Si Si O Si O O Si O O Hf Hf Hf Hf Hf O O O Hf Hf O Hf Hf O O O O O O Hf O O O O O O Hf Hf O Hf O O O O O O Hf O O O Hf O Hf O Hf Hf O O O O O Hf O Hf O O O O O Hf Hf O Hf Hf O O O O O O O O Ba Ba Rb O O Rb Ba Rb Rb O O O O Ba", "tags": "11110010100100000000010111100001010100101010001010110011000111111111001122212222211122112112121211111212111212122212112122121212122112212111212211111111111111", "positions_angstrom": [[7.094, 4.751, 8.888], [2.791, 1.466, 11.945], [9.27, 1.862, 13.331], [9.632, 0.623, 12.187], [0.617, 8.298, 5.522], [5.634, 7.336, 8.202], [5.383, 4.198, 11.285], [6.863, 6.361, 8.652], [9.254, 10.099, 10.982], [8.092, 10.269, 7.598], [0.619, 5.64, 5.657], [4.941, 7.912, 9.541], [3.835, 1.949, 5.031], [0.667, 4.243, 6.487], [4.625, 6.351, 7.376], [8.202, 0.136, 6.003], [4.425, 3.103, 7.273], [7.179, 9.641, 5.192], [0.771, 4.534, 8.086], [8.822, 2.155, 8.232], [4.677, 1.736, 8.111], [5.823, 4.082, 9.694], [8.435, 2.931, 6.865], [3.216, 7.604, 11.571], [6.74, 4.599, 12.086], [2.82, 5.98, 11.477], [3.253, 0.888, 10.528], [1.352, 7.004, 6.118], [7.817, 1.752, 5.88], [5.42, 7.312, 5.03], [9.778, 3.491, 6.165], [10.492, 9.705, 10.063], [3.579, 0.453, 5.674], [2.971, 2.825, 14.182], [2.006, 3.444, 6.055], [3.655, 8.502, 10.312], [9.753, 10.49, 5.523], [1.272, 7.04, 7.751], [4.344, 5.394, 11.405], [5.799, 8.831, 5.596], [2.384, 8.701, 9.341], [2.869, 7.014, 5.569], [1.986, 5.324, 12.621], [7.788, 0.97, 8.646], [6.238, 1.427, 8.435], [0.658, 9.84, 6.019], [8.32, 4.456, 9.967], [2.009, 0.063, 5.465], [10.311, 6.66, 9.942], [0.725, 9.852, 7.628], [8.077, 0.41, 10.149], [9.045, 3.271, 12.358], [3.978, 0.544, 7.252], [3.627, 3.347, 5.877], [9.804, 7.252, 11.453], [1.93, 0.711, 9.606], [5.976, 8.555, 7.189], [4.214, 4.76, 5.278], [7.401, 4.099, 7.388], [0.327, 7.658, 12.559], [8.698, 8.579, 11.333], [4.083, 1.909, 9.608], [8.277, 4.525, 11.623], [0.966, 6.008, 8.96], [3.852, 2.036, 13.113], [4.829, 2.94, 12.119], [1.257, 9.828, 9.114], [8.956, 5.937, 12.05], [4.566, 9.791, 5.113], [4.319, 6.324, 5.774], [0.055, 2.146, 14.298], [2.214, 5.705, 9.948], [6.811, 4.426, 22.438], [9.399, 2.672, 23.537], [4.148, 9.675, 23.529], [2.44, 4.298, 18.471], [9.401, 9.672, 23.534], [8.252, 0.926, 23.962], [5.402, 6.173, 21.954], [2.681, 6.174, 22.149], [1.565, 4.425, 22.441], [6.154, 7.689, 16.479], [6.889, 3.198, 17.94], [2.674, 1.088, 18.422], [9.398, 6.171, 23.536], [5.442, 4.428, 23.913], [9.303, 5.132, 18.824], [4.698, 1.44, 18.012], [0.192, 7.927, 23.903], [4.294, 7.66, 19.806], [7.97, 1.317, 14.059], [1.565, 7.926, 22.433], [4.382, 4.903, 18.82], [8.251, 4.425, 23.965], [8.247, 8.129, 16.766], [0.192, 4.421, 23.911], [1.35, 9.376, 18.03], [3.339, 2.722, 19.501], [2.837, 7.981, 18.471], [5.437, 2.754, 19.451], [6.256, 9.363, 18.041], [6.814, 7.92, 22.434], [1.302, 4.487, 20.233], [2.678, 2.677, 22.153], [1.298, 0.806, 20.157], [4.722, 0.878, 13.761], [2.335, 4.314, 16.383], [0.154, 2.667, 21.955], [5.618, 6.137, 19.816], [7.932, 6.171, 22.143], [5.968, 8.863, 14.929], [5.399, 2.683, 21.953], [6.815, 0.925, 22.435], [2.678, 9.676, 22.141], [5.35, 9.663, 19.822], [5.441, 0.927, 23.902], [0.326, 9.572, 19.767], [8.054, 8.498, 18.679], [8.252, 7.918, 23.962], [6.54, 4.372, 20.356], [7.927, 2.677, 22.148], [3.002, 7.929, 23.96], [9.148, 10.24, 18.846], [4.149, 2.677, 23.539], [6.296, 0.984, 20.238], [1.562, 0.925, 22.435], [6.732, 8.114, 20.351], [3.001, 0.924, 23.96], [1.516, 7.918, 20.313], [0.15, 9.676, 21.949], [5.442, 7.926, 23.906], [7.831, 4.884, 17.292], [1.606, 2.596, 15.716], [3.001, 4.428, 23.97], [4.15, 6.176, 23.539], [0.197, 6.163, 19.779], [5.401, 9.671, 21.946], [3.505, 9.9, 19.199], [2.435, 0.954, 16.336], [6.596, 5.831, 15.933], [0.157, 6.17, 21.956], [6.91, 6.577, 18.364], [0.192, 0.92, 23.909], [7.924, 9.672, 22.152], [6.242, 1.034, 16.193], [6.506, 9.89, 12.826], [0.81, 3.129, 10.678], [4.101, 7.698, 16.928], [1.658, 6.264, 18.308], [4.281, 5.22, 14.671], [0.068, 5.667, 14.429], [3.114, 9.262, 14.726], [10.046, 10.086, 16.02], [4.084, 10.004, 10.816], [9.544, 7.835, 19.817], [1.221, 2.597, 17.866], [9.203, 4.393, 16.055], [9.603, 2.57, 19.564]]}, "structure_after_r2SCAN": {"cell_angstrom": [10.5, 10.5, 29.0], "elements": "Si O Si O O Si Si O Si O O O O Si O Si O O O O Si O Si O O Si Si Si O O O O Si O O Si O O O Si O O O Si O Si O O O O O O O Si Si O O O O O O O Si Si Si O Si O O Si O O Hf Hf Hf Hf Hf O O O Hf Hf O Hf Hf O O O O O O Hf O O O O O O Hf Hf O Hf O O O O O O Hf O O O Hf O Hf O Hf Hf O O O O O Hf O Hf O O O O O Hf Hf O Hf Hf O O O O O O O O Ba Ba Rb O O Rb Ba Rb Rb O O O O Ba", "tags": "11110010100100000000010111100001010100101010001010110011000111111111001122212222211122112112121211111212111212122212112122121212122112212111212211111111111111", "positions_angstrom": [[7.105, 4.76, 8.881], [2.773, 1.495, 11.895], [9.143, 1.774, 13.12], [9.622, 0.499, 12.079], [0.617, 8.298, 5.522], [5.634, 7.336, 8.202], [5.408, 4.215, 11.24], [6.863, 6.361, 8.652], [9.233, 9.95, 10.916], [8.092, 10.269, 7.598], [0.619, 5.64, 5.657], [4.968, 7.934, 9.536], [3.835, 1.949, 5.031], [0.667, 4.243, 6.487], [4.625, 6.351, 7.376], [8.202, 0.136, 6.003], [4.425, 3.103, 7.273], [7.179, 9.641, 5.192], [0.771, 4.534, 8.086], [8.822, 2.155, 8.232], [4.677, 1.736, 8.111], [5.824, 4.09, 9.643], [8.435, 2.931, 6.865], [3.175, 7.58, 11.486], [6.752, 4.688, 12.0], [2.795, 5.953, 11.349], [3.204, 0.884, 10.496], [1.352, 7.004, 6.118], [7.817, 1.752, 5.88], [5.42, 7.312, 5.03], [9.778, 3.491, 6.165], [10.473, 9.55, 10.005], [3.579, 0.453, 5.674], [3.075, 2.961, 13.983], [2.006, 3.444, 6.055], [3.648, 8.496, 10.267], [9.753, 10.49, 5.523], [1.272, 7.04, 7.751], [4.31, 5.348, 11.4], [5.799, 8.831, 5.596], [2.428, 8.713, 9.246], [2.869, 7.014, 5.569], [1.801, 5.35, 12.374], [7.788, 0.97, 8.646], [6.238, 1.427, 8.435], [0.658, 9.84, 6.019], [8.344, 4.511, 9.922], [2.009, 0.063, 5.465], [10.425, 6.617, 10.001], [0.725, 9.852, 7.628], [8.061, 0.308, 10.098], [8.885, 3.102, 12.122], [3.978, 0.544, 7.252], [3.627, 3.347, 5.877], [9.859, 7.188, 11.511], [1.851, 0.694, 9.63], [5.976, 8.555, 7.189], [4.214, 4.76, 5.278], [7.401, 4.099, 7.388], [0.276, 7.802, 12.619], [8.674, 8.438, 11.253], [4.033, 1.891, 9.568], [8.288, 4.522, 11.587], [1.006, 5.988, 8.947], [3.916, 2.055, 12.988], [4.93, 2.872, 11.968], [1.249, 9.794, 9.109], [9.095, 5.828, 12.078], [4.566, 9.791, 5.113], [4.319, 6.324, 5.774], [-0.022, 2.085, 13.985], [2.354, 5.697, 9.775], [6.529, 4.485, 21.791], [9.116, 2.732, 22.89], [3.866, 9.734, 22.883], [2.103, 4.483, 17.869], [9.118, 9.732, 22.887], [7.969, 0.986, 23.315], [5.12, 6.233, 21.307], [2.398, 6.234, 21.502], [1.282, 4.485, 21.794], [5.838, 7.628, 15.872], [6.51, 3.079, 17.422], [2.469, 1.186, 17.946], [9.115, 6.231, 22.889], [5.16, 4.488, 23.266], [8.891, 5.068, 18.333], [4.55, 1.078, 17.947], [-0.091, 7.987, 23.256], [4.034, 7.888, 19.297], [7.879, 1.191, 13.866], [1.282, 7.986, 21.786], [3.728, 5.606, 18.163], [7.968, 4.485, 23.318], [7.938, 8.137, 16.086], [-0.091, 4.48, 23.264], [0.97, 9.147, 17.326], [3.291, 2.974, 18.67], [2.536, 7.877, 17.907], [5.316, 2.674, 19.068], [5.919, 9.324, 17.363], [6.531, 7.98, 21.788], [1.019, 4.561, 19.594], [2.395, 2.737, 21.506], [1.01, 0.858, 19.482], [4.699, 0.849, 13.621], [1.896, 4.466, 15.803], [-0.129, 2.727, 21.308], [5.294, 6.333, 19.211], [7.65, 6.231, 21.496], [5.558, 8.476, 14.157], [5.116, 2.743, 21.306], [6.532, 0.985, 21.788], [2.395, 9.736, 21.494], [4.955, 9.763, 19.137], [5.158, 0.986, 23.255], [0.075, 9.557, 19.069], [7.747, 8.573, 18.029], [7.969, 7.978, 23.315], [6.126, 4.483, 19.676], [7.645, 2.737, 21.501], [2.719, 7.989, 23.313], [8.895, 10.275, 18.145], [3.866, 2.736, 22.892], [6.294, 0.994, 19.693], [1.28, 0.985, 21.788], [6.459, 8.201, 19.69], [2.719, 0.983, 23.314], [1.206, 7.885, 19.685], [-0.132, 9.736, 21.302], [5.16, 7.985, 23.259], [7.393, 4.818, 16.841], [1.488, 2.616, 15.266], [2.718, 4.488, 23.323], [3.867, 6.236, 22.892], [-0.221, 6.185, 19.183], [5.118, 9.731, 21.299], [3.012, 9.835, 18.565], [2.448, 1.02, 15.918], [6.159, 5.704, 15.476], [-0.125, 6.23, 21.309], [6.659, 6.616, 17.768], [-0.091, 0.98, 23.262], [7.642, 9.732, 21.506], [6.003, 1.029, 15.863], [6.388, 9.858, 12.487], [0.844, 3.215, 10.84], [3.788, 7.747, 16.321], [1.05, 6.333, 17.564], [3.83, 5.546, 14.313], [-0.082, 6.097, 14.896], [2.806, 9.248, 14.172], [9.857, 9.934, 15.323], [4.041, 10.003, 10.776], [9.227, 7.892, 19.161], [0.993, 2.625, 17.283], [8.794, 4.479, 15.582], [9.341, 2.497, 18.957]]}, "run_times": ["melt and quench of 2 cells with the learned potential PET-MAD, 64 runs (158 atoms): 2,030 to 7,822 s each on 4 vCPUs (AMD EPYC, Intel Xeon).", "r²SCAN relaxation, 126 runs (158 atoms): 132 to 1,208 s each on 16 vCPUs (AMD EPYC, Intel Xeon).", "HSE06 single point, 4 runs (158 atoms): 403 to 913 s each on 16 vCPUs (AMD EPYC, Intel Xeon)."]}